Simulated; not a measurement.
{"formula": "Cu2ZnGeS4", "space_group": "Pmn2_1", "property": "surface energy and band edges", "of": {"face": "(0 1 0)", "termination": "Cu2S2, with ZnGeS2 at 1.09 Å beneath it as cut"}, "method": {"name": "r²SCAN on a slab, with HSE06 for the band edges that are marked so", "program": "dft", "known_error": "In our tests on ten faces, ionisation energies were on average 0.4 eV off in HSE06 and 0.8 in r²SCAN, and up to 1.1 and 1.7 too low (MgO), and seven faces' affinities 0.3 and 0.4 eV off on average, and up to 0.9 and 1.2; the surface energy is untested."}, "notes": ["The cut breaks 8.7 Cu–S (2.30 Å) bonds per nm², for the two new faces together.", "The slab is bare and stoichiometric. A learned potential (PET-OMat) chose its cut and starting positions, from which r²SCAN relaxed it, with its middle held. A reconstruction may have been missed.", "The remaining notes are on the crystal's structure and ground state.", "A real form can lie above another if it is made at high pressure or temperature. DFT can also misrank two forms, as r²SCAN puts rutile above anatase, and hcp Co above bcc.", "r²SCAN puts Cu's and Ag's filled d levels too high, so such a compound's gap is typically 0.6 to 1.1 eV too narrow, and can close."], "caution": "The crystal's structure or ground state is in some doubt; see the notes after the results.", "values": {"surface_energy_J_per_m2": 0.28, "ionisation_energy_eV": 5.06, "electron_affinity_eV": 4.15, "ionisation_energy_hse06_eV": 5.66, "electron_affinity_hse06_eV": 3.88, "gap_at_face_eV": 0.91, "tensile_surface_stress_averaged_over_directions_N_per_m": -0.1, "outer_atoms_move_out_from_slab_middle_A": {"Cu": -0.51, "S": 0.07}}, "structure": {"cell": {"a": 7.414, "b": 6.482, "c": 6.17}, "sites": [["Cu", "4b", 0.2492, 0.17, 0], ["Zn", "2a", 0, 0.3437, 0.4924], ["Ge", "2a", 0, 0.6672, 0.9924], ["S", "2a", 0, 0.341, 0.8723], ["S", "2a", 0, 0.678, 0.3571], ["S", "4b", 0.2441, 0.8379, 0.8686]], "relaxed_in": "r²SCAN", "starting_structure": "a calculated one from the Materials Project", "slab": {"atoms": 48, "thickness_A": 19.4, "surface_cell": {"a": 6.17, "b": 7.41, "gamma": 90.0}}}, "ground_state": {"method": "r²SCAN", "program": "dft", "energy_above_hull_meV_per_atom": 6, "magnetic_order": "none"}, "notes_on_the_results": {"notes": ["The remaining notes are on the crystal's structure and ground state.", "The crystal lies 6 meV per atom above another structure of this formula, one from our own calculations in space group I-4."]}, "run_times": {"this_property": ["The learned potential PET-OMat, first guess at the structure, which DFT may not use (16 atoms): 7 s on 4 vCPUs (AMD EPYC).", "The learned potential PET-OMat, screening and relaxations of candidate slabs, 3 runs (at most 128 atoms): from 58 s (1 face) to 3.8 min (13 faces) on 16 vCPUs, summing to 6.7 min.", "r²SCAN relaxation in a fixed cell, 6 runs (cell with vacuum): from 20 s (32 atoms, 12 k-points, 4 steps) to 1.9 min (96 atoms, 8 k-points, 4 steps) on 16 vCPUs (AMD EPYC), summing to 5.9 min.", "r²SCAN single point, 5 runs: from 30 s (16 atoms, 105 k-points) to 70 s (32 atoms, 20 k-points, cell with vacuum) on 4 vCPUs (AMD EPYC), summing to 3.5 min.", "r²SCAN single point, 7 runs (cell with vacuum): from 13 s (48 atoms, 6 k-points) to 1.7 min (96 atoms, 10 k-points) on 16 vCPUs (AMD EPYC), summing to 4.9 min.", "r²SCAN single point with band energies, 3 runs (cell with vacuum): from 62 s (48 atoms, 20 k-points, bands at 16 k-points) to 3.8 min (96 atoms, 10 k-points, bands at 14 k-points) on 16 vCPUs (AMD EPYC), summing to 6.7 min.", "r²SCAN single point with band energies, 2 runs (16 atoms, bands at 1 k-point): 18 s (54 k-points) and 18 s (64 k-points) on 4 vCPUs (AMD EPYC).", "HSE06 single point with band energies (16 atoms, 54 k-points, bands at 1 k-point): 50 s on 16 vCPUs (AMD EPYC).", "HSE06 single point, 2 runs (cell with vacuum): 6.1 min (32 atoms, 9 k-points) and 80 min (48 atoms, 6 k-points) on 16 vCPUs (AMD EPYC).", "HSE06 single point (64 atoms, 3 k-points, cell with vacuum): 18 min on 32 vCPUs (AMD EPYC).", "Together these used 40 vCPU-hours.", "These runs were for 3 cuts of its faces together."]}}